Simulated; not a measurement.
{"formula": "HoNiSb", "space_group": "F-43m", "property": "piezoelectric response", "method": {"name": "r²SCAN, from the Berry phases and stresses of strained cells, the Born charges and the vibrations at Γ, at 0 K", "program": "our DFT code", "known_error": "In our tests of r²SCAN on three crystals like wurtzite, d₃₃ was 2 to 20% from the measured one, and a soft crystal's coefficients, or those whose electrons' and atoms' parts largely cancel, can be much further off; none of those tests used our PAW files with 4f in the core."}, "notes": ["The coefficients are the independent ones of one domain, in Voigt's notation, with x along a and y in the plane of a and b. e is for a held strain, and d for a free crystal. Both change sign in the inverted crystal.", "The values leave out spin–orbit coupling.", "The remaining notes are on the crystal's structure and ground state.", "Ho is calculated as trivalent, with its 4f electrons held in the core, so their moment and levels are left out. Its PAW file is pslibrary's, regenerated with an added f projector that was set by agreement with VASP.", "The ground state's values with spin–orbit coupling are our DFT code's without it, plus the changes that VASP finds in r²SCAN, since our DFT code can't add it with our PAW files that hold 4f electrons in the core."], "caution": "Some of these results are doubtful; see the notes after them.", "values": {"largest_longitudinal_e_C_per_m2": 0.39, "largest_longitudinal_d_pC_per_N": 3.5, "largest_shear_d_pC_per_N": 6.1, "size_of_hydrostatic_d_pC_per_N": 0.0, "largest_longitudinal_g_mV_m_per_N": 20.0, "largest_thickness_coupling_k2_percent": 0.5, "largest_shear_thickness_coupling_k2_percent": 1.2, "largest_clamped_film_e31f_C_per_m2": 0.41, "largest_harvesting_figure_GPa": 0.95, "e_C_per_m2": {"e14": 0.34}, "d_pC_per_N": {"d14": 6.1}, "elastic_constants_GPa": {"C11": 213, "C12": 47.3, "C44": 55.3}}, "structure": {"cell": {"a": 6.288}, "sites": [["Ho", "4a", 0, 0, 0], ["Ni", "4c", 0.25, 0.25, 0.25], ["Sb", "4b", 0.5, 0.5, 0.5]], "relaxed_in": "r²SCAN", "starting_structure": "a measured one from the Crystallography Open Database"}, "ground_state": {"method": "r²SCAN", "program": "our DFT code", "energy_above_hull_meV_per_atom": 0, "magnetic_order_without_4f_moments": "none"}, "notes_on_the_results": {"notes": ["The longitudinal e is largest in size along [111], at +0.39 C/m². Of that, 0.00 comes from the electrons with the atoms held, and +0.39 from the atoms' shifts, to which the vibration at 177 cm⁻¹ (83% Ni and 12% Ho, by kinetic energy) gives +0.32.", "A plate's most nearly longitudinal thickness vibration has a coupling k² of up to 0.5%, with the plate's normal along [111]. Along it, the static permittivity with the cell held is 19.7, and the stiffness against stretching is 176 GPa. A shear thickness vibration's k² is up to 1.2%, with the normal along [110]. Its motion is along (x, y, z) = (0.00, 0.00, 1.00), with an e of 0.34 C/m² in size and a stiffness at zero field of 55.3 GPa. The static permittivity along that normal is 19.7.", "In a film that its substrate holds in the plane, the transverse coefficient e₃₁,f, which is the charge on its faces for a stretch in the plane, is up to 0.41 C/m² in size, with the film's normal along (x, y, z) = (0.39, 0.39, 0.83). With that normal, e₃₁,f is −0.41 C/m² for a stretch along (x, y, z) = (0.71, −0.71, 0.00), against −0.09 for one across that. Of the −0.41, 0.00 comes from the electrons with the atoms held, and −0.41 from the atoms' shifts, to which the vibration at 177 cm⁻¹ (83% Ni and 12% Ho, by kinetic energy) gives −0.33. The harvesting figure e₃₁,f²/ε is up to 0.95 GPa, with the normal along (x, y, z) = (0.39, 0.39, 0.83), where the film's relative permittivity is 19.8.", "In size, the largest longitudinal d is 3.5 pC/N, along [111]. The largest voltage coefficient g of a plate with electrodes on its faces, which is d over the free crystal's permittivity, both along its normal, is 20.0 mV m/N, along [111]. The largest shear coefficient of any cut is 6.1 pC/N in size, with the field along [001], and the shear in the plane normal to the field. The crystal isn't polar, so an equal pressure on all sides gives no polarisation.", "A run warned that its k-mesh is coarse for the Berry phase, since the states at two neighbouring points overlap by only 0.75. So e and the figures that follow from it may be off, by an amount that we haven't tested.", "The remaining notes are on the crystal's structure and ground state.", "Without spin–orbit coupling, a narrow gap in r²SCAN of a compound of Sb, Te, Hg or Tl can be too wide as well as too narrow."]}, "run_times": {"this_property": ["Our DFT code, r²SCAN DFPT Γ-point phonons, permittivity and Born charges with their ground state (3 atoms, 7×7×7 k-mesh, 10×10×10 non-uniform k-mesh for the field's response in a reduced basis): 2.0 min on 4 vCPUs (AMD EPYC).", "Our DFT code, r²SCAN single point with Berry-phase polarisation, 3 runs (3 atoms, 8×8×8 k-mesh): 8 to 13 s each on 4 vCPUs (AMD EPYC), summing to 33 s.", "Together these used 10 vCPU-minutes."]}}